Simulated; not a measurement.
{"formula": "SrSn3Te4", "space_group": "P4/mmm", "property": "Seebeck coefficient against doping and temperature", "of": {"carriers": "holes"}, "method": {"name": "Boltzmann equation at a constant relaxation time, on r²SCAN's bands with spin–orbit coupling and without rVV10", "program": "The DFT code and BoltzTraP2 26.3.1", "known_error": "In our tests on six undoped semimetals at 300 K, it had the wrong sign in four, and missed the measured coefficients by 9 to 177 μV/K. In later tests with the DFT code on ScAs and WSi₂, whose bands overlap by over 1 eV, it had the right signs, and missed their small coefficients by up to 7 μV/K. In our tests on 18 doped crystals with gaps under 1 eV in r²SCAN, it missed 76 measured coefficients by 24 μV/K in the median, and nine in ten by under 100. Our checks add no k-points between the lines that a note describes, so a value can occasionally be off by several times what they show, above all where many bands cross near an edge, as in a supercell."}, "notes": ["The undoped values hang on the gap, and the coefficient above all on the assumption that electrons and holes have the same relaxation time. At 300 K they hold only for a perfect crystal, since a real one's defects can outnumber so few carriers.", "Each mass is that of one parabolic band with as many holes and the same conductivity or Seebeck coefficient. Those are of the holes alone, and count the undoped crystal's own among them.", "The values without an axis are for grains of all orientations side by side.", "While one sign of carrier conducts, the coefficient depends on how the relaxation time changes with energy, and not on its length. The second set of values has scattering in proportion to the density of states, which in doped crystals missed measurements by more, nearly always falling short, and sometimes had the wrong sign.", "The highest power factor is sought among the dopings of 10¹⁷ to 10²¹ per cm³ that give the coefficient the carriers' own sign, and leave the Fermi level within 0.5 eV of the gap.", "Doping only moves the Fermi level in the static crystal's bands, which is crude at 10²¹ per cm³. Phonon drag and polarons are left out, and whether the crystal can be so doped or so heated isn't calculated.", "The remaining notes are on the crystal's structure and ground state.", "The ground state's two gaps alone don't show whether spin–orbit coupling has inverted the bands.", "With spin–orbit coupling a gap in r²SCAN+rVV10 is usually too narrow, unless the bands are inverted, so it needn't be nearer the real one than the gap without."], "caution": "Some of these results are doubtful; see the notes after them.", "structure": {"cell": {"a": 4.54, "c": 12.906}, "sites": [["Sr", "1a", 0, 0, 0], ["Sn", "1b", 0, 0, 0.5], ["Sn", "2h", 0.5, 0.5, 0.2534], ["Te", "1c", 0.5, 0.5, 0], ["Te", "1d", 0.5, 0.5, 0.5], ["Te", "2g", 0, 0, 0.2566]], "relaxed_in": "r²SCAN+rVV10", "starting_structure": "a calculated one, made by putting other elements into a structure from the Materials Project or the Crystallography Open Database and relaxing it with the learned potential PET-OMat"}, "values": {"net_doping_per_cm3": [1e+18, 1e+19, 1e+20, 1e+21], "seebeck_coefficient_microvolt_per_K": {"300 K": [210, 163, 71, null], "600 K": [197, 260, 130, 58], "900 K": [83, 200, 180, 80]}, "seebeck_coefficient_with_scattering_by_density_of_states_microvolt_per_K": {"300 K": [91, -17, 20, null], "600 K": [92, 62, 8, -25], "900 K": [51, 68, 24, -18]}, "seebeck_coefficient_by_axis_microvolt_per_K": {"a": {"300 K": [224, 180, 74, null], "600 K": [244, 275, 133, 56], "900 K": [134, 232, 183, 78]}, "c": {"300 K": [172, 82, 26, null], "600 K": [6, 157, 83, 84], "900 K": [-148, -15, 142, 111]}}, "conductivity_over_relaxation_time_1e18_per_ohm_m_s": {"300 K": [0.49, 3.2, 21, null], "600 K": [0.66, 2.5, 18, 83], "900 K": [2.3, 3.0, 15, 78]}, "conductivity_over_relaxation_time_by_axis_1e18_per_ohm_m_s": {"a": {"300 K": [0.55, 4.0, 30, null], "600 K": [0.79, 3.3, 25, 120], "900 K": [2.8, 3.9, 21, 110]}, "c": {"300 K": [0.38, 1.7, 4.0, null], "600 K": [0.39, 0.96, 3.5, 19], "900 K": [1.2, 1.2, 3.1, 17]}}, "undoped_seebeck_coefficient_microvolt_per_K": {"300 K": 93, "600 K": 98, "900 K": 64}, "undoped_seebeck_coefficient_with_scattering_by_density_of_states_microvolt_per_K": {"300 K": 129, "600 K": 65, "900 K": 48}, "undoped_seebeck_coefficient_by_axis_microvolt_per_K": {"a": {"300 K": 118, "600 K": 154, "900 K": 117}, "c": {"300 K": 32, "600 K": -92, "900 K": -162}}, "undoped_conductivity_over_relaxation_time_1e18_per_ohm_m_s": {"300 K": 0.045, "600 K": 0.57, "900 K": 2.2}, "undoped_conductivity_over_relaxation_time_by_axis_1e18_per_ohm_m_s": {"a": {"300 K": 0.047, "600 K": 0.66, "900 K": 2.7}, "c": {"300 K": 0.04, "600 K": 0.39, "900 K": 1.3}}, "undoped_carriers_of_each_sign_per_cm3": {"300 K": 4.9e+16, "600 K": 1.2e+18, "900 K": 7.2e+18}, "fermi_level_below_the_valence_band_top_eV": {"300 K": [0.03, 0.12, 0.24, null], "600 K": [-0.04, 0.06, 0.21, 0.49], "900 K": [-0.06, -0.01, 0.17, 0.46]}, "conductivity_mass_in_electron_masses": {"300 K": [0.058, 0.087, 0.13, null], "600 K": [0.1, 0.11, 0.16, 0.34], "900 K": [0.15, 0.16, 0.19, 0.36]}, "seebeck_mass_in_electron_masses": {"300 K": [0.11, 0.32, 0.52, null], "600 K": [0.32, 0.4, 0.54, 0.98], "900 K": [0.5, 0.51, 0.6, 0.93]}, "highest_power_factor_over_relaxation_time_1e10_W_per_m_K2_s": {"300 K": 14, "600 K": 31, "900 K": 52}, "doping_at_that_power_factor_per_cm3": {"300 K": 4e+19, "600 K": 7e+19, "900 K": 2e+20}, "seebeck_coefficient_at_that_power_factor_microvolt_per_K": {"300 K": 120, "600 K": 148, "900 K": 136}, "gap_of_these_bands_eV": 0.13}, "ground_state": {"method": "r²SCAN+rVV10", "program": "dft", "energy_above_hull_meV_per_atom": 28, "magnetic_order": "none"}, "notes_on_the_results": {"notes": ["The undoped crystal's own electrons and holes change the coefficient by 10 μV/K or more up to 10¹⁸ per cm³ at 600 K and up to 10¹⁹ at 900 K, and the second set's often at heavier doping and lower temperature too. Those values hang on the gap, and on giving electrons and holes the same relaxation time. r²SCAN usually makes a gap too narrow. HSE06 gives these bands a gap of 0.29 eV.", "The bands have a gap of 0.13 eV, against a gap of 0.39 eV without spin–orbit coupling. A narrow gap or an overlap can change much with the method, and these results with it.", "The sums count the calculated bands' states within 1.2 eV of the band edges, with BoltzTraP2's limit on the Fermi function's argument (fd._FD_XMAX) set to 60. For the second set, our script finds the mean squared velocity at each energy in bins of 0.005 meV, on up to eight randomly shifted k-meshes.", "BoltzTraP2 interpolated the bands from 668 k-points that symmetry leaves distinct, and misses further points near the edges by about 2 meV. The crystal's lattice planes lie up to 12.9 Å apart, so each k-point near a band edge was put on a line of 16 across the zone, at right angles to those planes. As a check, the sums were repeated with lines of half as many, and with a Fourier series that is smoother from one line to the next, and on a coarser mesh of the interpolated bands, each time with other random shifts. That changes the given tables of Seebeck coefficients and conductivities by 5% or less, with a coefficient's size taken as at least 86 μV/K and at most 500.", "A null Seebeck coefficient at one doping is where the Fermi level would lie over 0.5 eV beyond the gap, which wasn't calculated.", "The remaining notes are on the crystal's structure and ground state.", "In r²SCAN+rVV10, a gap as narrow as this crystal's is often half the real one, or less."]}, "run_times": {"this_property": ["r²SCAN single point, 2 runs (8 atoms): 7 s (32 k-points) and 14 s (128 k-points) on 4 vCPUs (AMD EPYC).", "r²SCAN single point with band energies, 3 runs (8 atoms, 100 k-points): from 10 s (bands at 13 k-points) to 27 s (bands at 69 k-points) on 4 vCPUs (AMD EPYC), summing to 54 s.", "r²SCAN+SOC single point with band energies, 4 runs (8 atoms, 100 k-points): from 17 s (bands at 24 k-points) to 32 s (bands at 79 k-points) on 16 vCPUs (Intel Xeon), summing to 1.8 min.", "r²SCAN+SOC single point with band energies, 2 runs (8 atoms, 100 k-points, bands at 221 k-points): 63 s to 3.2 min each on 16 vCPUs (Intel Xeon).", "BoltzTraP2, band interpolation and Boltzmann transport, 4 runs (8 atoms, 10 bands): from 18 s (433 irreducible k-points) to 30 s (668 irreducible k-points) on 4 vCPUs (AMD EPYC), summing to 95 s.", "Together these used 1.8 vCPU-hours."]}}